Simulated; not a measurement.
{"formula": "C11H12N4O", "space_group": "P-1", "property": "orbital make-up of the electronic states", "method": {"name": "r²SCAN+rVV10, with Löwdin's projections of the states", "program": "our DFT code", "known_error": "In our tests on 61 crystals, our DFT code and VASP agreed within 0.05 eV on a centre and 1 point on a share nine times in ten, but another choice of orbitals often changes a share by 10 to 60% of itself, and typically moves a centre by 0.1 eV, or by 0.3 for an early metal's d and 0.7 for a metal's p."}, "notes": ["Our DFT code projects the states on free atoms' orbitals, made orthogonal by Löwdin's method, and our own script averages over energy, so counts and shares are approximate.", "A shell's centre is the mean energy of the middle 80% of its filled states, over all its element's atoms, and its marks are the means around their 10% and 90% points. Its count includes its share of the bonds, so a formally empty shell has one too.", "What a shell has below the lowest energy that is counted, as in the 2s bands of N, O and F, is left out, so its count can be short.", "Energies are from the valence-band top, and states are counted down to −12 eV. A shell may have gaps between its marks, so its centre is a mean and needn't be a level. Weight in a distant band can pull a mark far out, and the centre too.", "The shares of the highest filled and the lowest empty state are means over any states that are degenerate with them. Those within 0.3 eV can differ, since a flatter band nearby can outweigh that state.", "The rest of the states lies in shells that aren't named, such as most elements' outer s, or in no orbital, as between the atoms.", "The remaining notes are on the crystal's structure and ground state.", "In a crystal of molecules, the gap in r²SCAN+rVV10 was typically 35 to 45% narrower than by G₀W₀ in our tests."], "structure": {"cell": {"a": 7.414, "b": 8.287, "c": 8.352, "alpha": 99.48, "beta": 99.94, "gamma": 89.25}, "sites": [["C", "2i", -0.007, 0.2504, 0.0621], ["C", "2i", 0.088, 0.3369, 0.3666], ["C", "2i", 0.127, 0.2186, 0.9435], ["C", "2i", 0.1681, 0.2598, 0.4943], ["C", "2i", 0.1982, 0.099, 0.4183], ["C", "2i", 0.2754, 0.9624, 0.4958], ["C", "2i", 0.285, 0.3403, 0.9802], ["C", "2i", 0.2923, 0.8077, 0.4035], ["C", "2i", 0.3575, 0.6803, 0.4843], ["C", "2i", 0.3897, 0.8674, 0.7363], ["C", "2i", 0.4043, 0.709, 0.6553], ["H", "2i", 0.0554, 0.6244, 0.9287], ["H", "2i", 0.0423, 0.4604, 0.3627], ["H", "2i", 0.0541, 0.221, 0.8182], ["H", "2i", 0.1247, 0.8328, 0.9824], ["H", "2i", 0.1794, 0.0948, 0.9401], ["H", "2i", 0.204, 0.3122, 0.6225], ["H", "2i", 0.2541, 0.7894, 0.2707], ["H", "2i", 0.3695, 0.5597, 0.414], ["H", "2i", 0.4045, 0.1947, 0.8085], ["H", "2i", 0.4309, 0.8963, 0.8695], ["H", "2i", 0.4551, 0.6132, 0.7245], ["H", "2i", 0.4714, 0.6221, 0.0938], ["O", "2i", 0.2843, 0.47, 0.0789], ["N", "2i", 0.0744, 0.2258, 0.2271], ["N", "2i", 0.1404, 0.0801, 0.2549], ["N", "2i", 0.3276, 0.9918, 0.6603], ["N", "2i", 0.4221, 0.2974, 0.8974]], "relaxed_in": "r²SCAN+rVV10", "starting_structure": "a measured one from the Crystallography Open Database"}, "values": {"filled_shells": {"C 2p": {"electrons_per_atom": 2.7, "centre_eV": -5.09, "lower_mark_eV": -9.4, "upper_mark_eV": -1.3}, "H 1s": {"electrons_per_atom": 0.7, "centre_eV": -6.12, "lower_mark_eV": -9.7, "upper_mark_eV": -3.4}, "O 2p": {"electrons_per_atom": 4.7, "centre_eV": -3.19, "lower_mark_eV": -7.0, "upper_mark_eV": -0.9}, "N 2p": {"electrons_per_atom": 3.5, "centre_eV": -4.5, "lower_mark_eV": -9.5, "upper_mark_eV": -0.9}}, "shares_within_0.3_eV_of_the_valence_band_top_percent": {"C 2p": 70, "N 2p": 27, "O 2p": 2, "H 1s": 1, "the rest": 1}, "shares_within_0.3_eV_of_the_conduction_band_bottom_percent": {"C 2p": 63, "N 2p": 31, "H 1s": 1, "the rest": 5}, "shares_of_the_highest_filled_state_percent": {"C 2p": 70, "N 2p": 26, "O 2p": 2, "H 1s": 1, "the rest": 1}, "shares_of_the_lowest_empty_state_percent": {"C 2p": 62, "N 2p": 31, "H 1s": 1, "the rest": 5}}, "ground_state": {"method": "r²SCAN+rVV10", "program": "our DFT code", "energy_above_hull_meV_per_atom": 188, "magnetic_order": "none"}, "notes_on_the_results": {"notes": ["The remaining notes are on the crystal's structure and ground state.", "Its volume ends 7% smaller than in the measured structure from which it began. The calculation leaves out thermal and zero-point expansion."]}, "run_times": {"this_property": ["Our DFT code, r²SCAN+rVV10 single point with density of states (56 atoms, 36 k-points, 392-point k-mesh for the density of states): 3.2 min on 16 vCPUs (Intel Xeon)."]}}